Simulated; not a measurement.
{"property": "core-level binding energies and their shifts (XPS)", "surface": "bare C54-TiSi₂(001)", "species": "H2O (water), adsorbed whole. Its O is bonded to 1 Ti of the surface.", "series": ["Core levels after adsorption of the hydrides of C, N, O and F on bare C54-TiSi₂(001), changing the element", "Core levels after adsorption of the hydrides of group 16 on bare C54-TiSi₂(001), changing the element", "Core levels after adsorption of water and the alcohols, ROH, on bare C54-TiSi₂(001), changing the group R", "Core levels after adsorption of OHx on bare C54-TiSi₂(001), changing the number of H", "Core levels after adsorption of oxidants on bare C54-TiSi₂(001), changing the oxidant", "Core levels after adsorption of H2O on bare silicides and aluminides, changing the compound"], "slab": "The slab was cut from the bulk crystal, with 4 atomic layers. The lowest 2 are held at the bulk's places. Here its cell has 32 Ti, 64 Si, O and 2 H in all, on 1.57 nm², which makes 0.64 of the added species per nm². This four-layer slab takes a slight (2×1) distortion, which is calculated and not a measured one. The clean face is metastable, as a rearranged form of a slab of 96 atoms lies about 1.1 eV lower in r²SCAN+rVV10.", "definition": "A binding energy is the energy that takes one electron out of that atom's core shell, with the other electrons relaxed and the nuclei held, as in the main line of an X-ray photoelectron spectrum (XPS). It counts from the Fermi level. For a shift from a gas, the clean face's work function is added. A shift is this line less the other, so that a positive one is a higher binding energy. Its initial-state part is the change in the depth of the shell's Kohn–Sham level without a hole, and its final-state part is the rest, which is negative where the hole is better screened. Satellites, multiplets and vibrations are left out.", "method": "Plane-wave PAW DFT in VASP 6.6.1, in r²SCAN, RPBE and PBEsol, all on that one structure, with a cutoff of 450 eV, real-space projectors, Gaussian smearing of 0.15 eV, a Γ-centred 3×3 mesh, and the Coulomb kernel cut off across the vacuum. The PAW files are Ti_sv, Si_GW, O and H. Each energy is the difference of two self-consistent total energies, with and without the hole (ΔSCF). The hole is spherical and has no spin, and the rest of the core is frozen. The runs have no spin. The electron goes to the Fermi level. Our own classical correction, for a charge and its mirror image with the calculated dipole, takes out the repulsion of the hole's periodic images. Charges are Bader's, from critic2, and count the hole's own. They're only a rough guide to a shift, since a hole makes its atom's basin swell, and the border between two atoms of one element moves easily. So a species' gain of Bader electrons overstates what the hole draws from the slab, most of all where its atom is bonded to the surface. A bond here is a distance within about 0.4 Å of the sum of two covalent radii.", "scale": "The calculation gives only differences, so each functional is made to match one measured line of each element, which no shift depends on: O 1s at 539.9 eV in H2O gas (as given by Ozaki et al., 2016); Ti 2p3/2 at 453.8 eV from the Fermi level in titanium (as given by the X-Ray Data Booklet); Si 2p3/2 at 107.1 eV in SiH4 gas (our estimate from the 107.3 eV that Ozaki et al., 2016 give for Si 2p, which we take for the doublet's centre).", "known_errors": "Our lab check was on faces of metals, clean and with atoms or small molecules. r²SCAN missed 19 measured shifts of the substrate's own top atoms by 0.07 eV on average, or 20% of their mean size (RPBE by 0.06 eV and PBEsol by 0.06 eV), and by 0.1 at most, and had the right sign in 15 of the 15 of 0.2 eV or more. It missed 34 binding energies by 0.20 eV on average, or 0.05% (RPBE by 0.26 eV and PBEsol by 0.27 eV), and by 0.7 at most. In a change of those from one species or surface to another it missed by 0.29 eV, or 23% of the changes' mean size. That met our own marks. It had no case like this one, with such a species on this sort of substrate, so these values' errors may be larger. The scale of Ti is set in a metallic crystal, and carries over to other materials less well. On such scales r²SCAN's binding energies of gases were off from measurements by -0.1 to +0.1 eV for Sn, -1.2 to -0.3 eV for Ti, -1.1 to -0.3 eV for Cr, +0.3 to +0.4 eV for Fe and +0.2 to +0.9 eV for Co (at most 0.3%), and no other element was tested. A distance between such a line and another element's has that error too, and shifts between like compounds should be surer. On the molecules by which we chose the PAW files, r²SCAN's shifts differed on average from those of all-electron PySCF, whose whole core relaxes, by 0.03 eV for O (2%; 8 molecules; 0.05 eV in the final-state part alone), 0.09 eV for Ti (3%; 3 molecules; 0.10 eV in the final-state part alone) and 0.18 eV for Si (7%; 6 molecules; 0.11 eV in the final-state part alone). In tests on Al, Cu or Ru, a line moved by 0.02 eV on average and 0.07 at most with the holes twice as far apart, at the same coverage (6 holes, in PBEsol); by 0.01 eV on average and 0.02 at most with a finer k-mesh (6 holes, in PBEsol); by 0.04 eV on average and 0.14 at most with a cutoff of 600 eV and exact projectors (6 holes, in r²SCAN). At the top of a tall species the holes' distance moved one by 0.11 eV. No thicker slab of a metal was tested. No shift of a surface species from a free molecule was checked against measurements, and such a one also has the error of the face's vacuum level. The lines are for this coverage, and include the field of the species in the other cells. In three PBEsol tests outside metals, a quarter of the coverage moved a line by 0.14 to 0.37 eV, or 14 to 27% of the species' change to the vacuum level. A line also depends on its structure: bonds 0.02 Å shorter moved one molecule's Hf 4f by 0.22 eV.", "substrate": {"about": "Its own lines are of a hole in a supercell of 108 atoms of the bulk crystal, at the slab's calculated lattice. The scales' crystals have lattices of their own, so even a pure metal's line can differ a little from the one that sets its scale.", "binding_energy_eV": {"Ti 2p3/2": {"r²SCAN": 453.35, "RPBE": 453.39, "PBEsol": 453.36}, "Si 2p3/2": {"r²SCAN": 98.97, "RPBE": 99.08, "PBEsol": 99.16}}, "clean_face's_work_function_eV": {"r²SCAN": 3.76, "RPBE": 3.66, "PBEsol": 3.84}, "work_function_with_the_species_in_r²SCAN_eV": 3.47}, "lines": [{"line": "O 1s", "atom": "O1", "which_is": "O in H2O, bonded to 2 H, and to Ti of the surface", "atoms_like_it_with_itself": 1, "bond_lengths_ang": {"H": [0.97, 0.97], "surface Ti": [2.2]}, "height_over_the_clean_face's_outermost_heavy_atom_ang": 2.2, "binding_energy_eV": {"r²SCAN": 534.35, "RPBE": 534.15, "PBEsol": 534.16}, "shifts": [{"from": "free H2O's O bonded to 2 H", "eV": {"r²SCAN": -1.79, "RPBE": -2.09, "PBEsol": -1.9}, "initial-state_part_in_r²SCAN_eV": 2.02, "final-state_part_in_r²SCAN_eV": -3.81}], "in_r²SCAN": {"bader_charge_without_and_with_the_hole_e": [-1.3, null], "species'_gain_of_bader_electrons_with_the_hole": 0.67, "correction_for_the_hole's_images_already_included_eV": 0.0}}, {"line": "Ti 2p3/2", "atom": "Ti2", "which_is": "surface Ti bonded to 8 Si, and to O of the species", "atoms_like_it_with_itself": 1, "bond_lengths_ang": {"Si": "2.56 to 2.91", "species O": [2.2]}, "height_over_the_clean_face's_outermost_heavy_atom_ang": 0.0, "binding_energy_eV": {"r²SCAN": 454.01, "RPBE": 453.99, "PBEsol": 453.97}, "shifts": [{"from": "the substrate's own line", "eV": {"r²SCAN": 0.65, "RPBE": 0.6, "PBEsol": 0.61}, "initial-state_part_in_r²SCAN_eV": 1.02, "final-state_part_in_r²SCAN_eV": -0.37}], "in_r²SCAN": {"bader_charge_without_and_with_the_hole_e": [1.32, 0.92], "correction_for_the_hole's_images_already_included_eV": 0.0}}], "agreement_of_the_functionals": {"shifts_whose_sign_they_agree_on": 2, "shifts_whose_sign_they_disagree_on": 0, "their_mean_span": "0.18 eV, or 14% of the shifts' mean size"}, "clean_face's_top_atoms'_binding_energies_in_r²SCAN_eV": ["Ti bonded to 8 Si, 0.1 Å deep: 453.74", "Ti bonded to 10 Si, 2.2 Å deep: 453.35", "Ti bonded to 10 Si, 2.1 Å deep: 453.68"], "structure": {"about": "In Å, with z along the outward normal. The atoms with lines are numbered, and the rest of the species and the slab's nearest atoms follow.", "cell_ang": [[12.547, 0.0, 0.0], [-1.763, 12.492, 0.0], [0.0, 0.0, 19.0]], "atoms": ["O1 0.00 0.00 0.00", "Ti2 0.10 -0.12 -2.20", "H -0.46 0.83 0.21", "H 0.92 0.14 0.27", "Si -0.32 1.18 -4.36", "Si 0.95 -2.58 -2.30", "Si 0.62 -1.42 -4.41", "Si 2.03 1.82 -2.23", "Si 2.88 -0.55 -2.21", "Si -2.63 0.57 -2.31", "Si -0.77 2.60 -2.20", "Si -1.58 -2.49 -2.30", "Ti -2.08 -0.95 -4.34", "Ti 2.41 0.61 -4.43"]}, "run_times": ["the ground state of a slab in VASP, in PBEsol and then RPBE and then r²SCAN (99 atoms): 1,742 s on 16 vCPUs (AMD EPYC).", "a core hole of a slab in VASP, in PBEsol and then RPBE and then r²SCAN, 2 runs (99 atoms): 3,249 to 4,768 s each on 16 vCPUs (AMD EPYC)."]}